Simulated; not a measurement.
{"formula": "ZnSe", "space_group": "F-43m", "property": "relaxed structure and ground state", "method": {"name": "rVV10", "program": "VASP 6.6.1", "in_general": "The crystal is relaxed with density functional theory in VASP, a plane-wave PAW code, using rVV10, a nonlocal van der Waals functional, with spin. DFT starts from a learned potential's guess (PET-MAD or PET-OMat) where that lies near the starting structure, and from the starting structure too where the guess goes far. A few collinear magnetic orders are tried wherever a moment survives, and the relaxation keeps the starting symmetry unless such an order lowers it. All this is at 0 K, for perfectly ordered crystals, without zero-point energy, spin–orbit coupling or a Hubbard U. VASP gives the energies, forces and stresses, and our own optimiser moves the atoms and the cell, with the stress corrected for the finite cutoff."}, "structure": {"cell": {"a": 5.763}, "sites": [["Zn", "4a", 0, 0, 0], ["Se", "4c", 0.25, 0.25, 0.25]], "relaxed_in": "rVV10", "starting_structure": "a measured one from the Crystallography Open Database", "before_relaxation": {"space_group": "F-43m", "cell": {"a": 5.668}, "sites": [["Zn", "4a", 0, 0, 0], ["Se", "4c", 0.25, 0.25, 0.25]]}}, "values": {"volume_Å3_per_atom": 23.92, "density_g_per_cm3": 5.01, "formation_energy_eV_per_atom": -0.683, "band_gap_eV": 0.81, "least_direct_gap_eV": 0.81, "magnetic_order": "none"}, "measured": ["Measured at an unlisted temperature: a = 5.668 Å (Wyckoff, Crystal Structures, volume 1, 1963; COD 9008857). The relaxed volume is 5.1% larger."], "notes_on_the_results": {"notes": ["Relaxed ZnSe: space group F-43m, 2 atoms in the primitive cell, 23.92 Å³ per atom, 5.01 g/cm³", "Neighbours: Zn has 4 Se at 2.50 Å [ZnSe₄ tetrahedron]. Se has 4 Zn at 2.50 Å.", "Formation energy: −0.683 eV per atom, from hcp Zn (space group P6_3/mmc) and trigonal Se (space group P3_121).", "Magnetism: no moments survive from a start with parallel spins.", "Band gap (rVV10): 0.81 eV, direct, at Γ."]}, "run_times": {"this_calculation": ["VASP, rVV10 single point, 3 runs (2 atoms): from 8 s (5×5×5 k-mesh, spin-polarised, light settings) to 14 s (1,024 k-points) on 16 vCPUs (AMD EPYC), summing to 32 s.", "The learned potential PET-OMat, finite-difference Hessian to precondition DFT's relaxation (2 atoms): 8 s on 4 vCPUs (AMD EPYC).", "VASP, rVV10 relaxation (2 atoms, 6×6×6 k-mesh, 5 steps): 20 s on 16 vCPUs (AMD EPYC).", "VASP, rVV10 single point with band energies (2 atoms, 432 k-points, bands at 98 k-points): 17 s on 16 vCPUs (AMD EPYC).", "Together these used 19 vCPU-minutes."]}}